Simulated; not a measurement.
{"material": "amorphous SiO₂/largely crystalline HfO₂ with an oxide layer of 75% Ho and 25% Nb", "family": "dipole layers between amorphous silica and largely crystalline hafnia", "design": {"dopant": "Nb", "codopant": "Ho", "share": 75}, "added_cations_1e14_per_cm2": {"Ho": 5.44, "Nb": 1.81}, "method": "Learned potentials made this structure. NEP89 quenched the two films, and PET-MAD relaxed them, and then, with every mass set to 25 u, melted the middle of the stack at 5000 K, held it at 3200 K for 4.5 ps, cooled it to 1400 K in 9 ps and then to 100 K, and relaxed it. r²SCAN in our DFT code at 500 eV (PAW, Γ point, dipole correction) then relaxed it for up to 12 steps, towards 0.12 eV/Å. Atoms tagged 0 stayed where the potentials put them, and those tagged 2 moved as one body. The undoped stacks' and crystalline oxides' values were calculated beforehand in our DFT code, with the same PAW files. A threshold shift is the vacuum step of a blank, which is the same stack with a layer of HfO₂, less this stack's. The learned potential is poor for open 4f shells, so it melted Y in place of Ho, and only the DFT relaxation tells the two apart. There Ho is trivalent, with its 4f electrons held in the core, so their levels are left out of the gap.", "check_against_measurements": "This method missed its check: for six elements, differences between mean shifts were 0.32 V off, where 0.25 was allowed and predicting no change gives 0.44. That supports a large change's direction, and not its size. The other quantities are unchecked. No measured shift was compared for Ho. No measured shift was compared for Nb.", "limits": "There is no silicon channel, gate metal or fixed charge, and the layer was put at the interface by hand. The potentials have no explicit long-range electrostatics. PET-MAD's energies favour large dipoles more than r²SCAN's do, so it probably exaggerates differences between layers. The slab's free faces can set its gap. The melt's height is fixed by an assumed volume for each oxide, which the added thickness mostly repeats.", "note": "This is one small glass. Its step scatters from glass to glass by 0.6 to 1.2 V, depending on the layer, so only the mean of many is a prediction. A state's shares are as our DFT code divides it among the atoms, and another division would give other shares.", "caution": "Some of these results are doubtful; see the notes after them.", "zero_of_the_shifts": "The blank only adds HfO₂ to HfO₂, which should shift nothing, yet its vacuum step lies 0.26 ± 0.05 V from that of the stack with no layer, for an unknown cause. So the zero of these shifts is unsure by about that much, and those from the blank were mostly more negative than the measured ones.", "threshold_shift_of_all_cells_V": {"mean": -0.393, "standard_error": 0.077, "cells": 127, "mean_from_the_stack_with_no_layer": -0.137}, "r2SCAN": {"vacuum_step_hafnia_less_silica_eV": -1.607, "slab_gap_eV": 3.031, "highest_filled_state_shares": {"O": 0.95, "Si": 0.01, "Hf": 0.03, "Ho": 0.02, "Nb": 0.0}, "lowest_empty_state_shares": {"O": 0.33, "Si": 0.0, "Hf": 0.08, "Ho": 0.01, "Nb": 0.57}, "threshold_shift_V": -0.038, "largest_force_left_eV_per_angstrom": 0.145, "dopants": {"Ho": {"effective_coordination_number": 5.36, "oxygen_bond_angstrom": 2.253, "share_of_its_oxygens_on_Si": 0.48, "share_of_its_oxygens_on_Hf": 0.68}, "Nb": {"effective_coordination_number": 4.91, "oxygen_bond_angstrom": 1.933, "share_of_its_oxygens_on_Si": 0.0, "share_of_its_oxygens_on_Hf": 0.9}}, "Si_O_Si_bridges": 39, "oxygens_on_one_Si": 18, "O_O_bonds": 0}, "structure_from_the_learned_potentials": {"cell_angstrom": [10.5, 10.5, 29.0], "elements": "O O O O O O Si Si Si O O O Si O Si Si Si Si O O O O O Si O O O Si O O Si O O O Si O O O Si O O Si O O O O O Si Si O Si O O O O O Si O O Si O Si O Si Si Si O O Si O O O O Hf Hf O Hf Hf O O Hf O O O Hf O O O O O O O Hf O Hf O O O O O Hf Hf O O O Hf Hf Hf O Hf O Hf O O O Hf O Hf O O O O O Hf O O O O O Hf O O Hf O Hf O O O Hf O O Hf Hf O O Ho O Nb O O Ho O O Ho O Nb O O O O Ho O Ho O Ho O", "tags": "1100110000001101000110000111010110110110110000010000101110000101010101111222211212222121212221212122212221121111211212122121111222121111111122121111111111111111111111", "positions_angstrom": [[9.853, 2.431, 13.72], [3.267, 5.792, 10.728], [2.245, 6.961, 5.797], [9.739, 0.756, 5.01], [9.472, 9.747, 11.933], [6.361, 0.484, 13.02], [4.377, 3.445, 6.578], [8.325, 4.834, 6.359], [2.793, 5.748, 6.725], [3.972, 4.904, 5.946], [1.731, 2.239, 8.649], [9.006, 8.667, 5.338], [5.357, 10.08, 12.023], [3.594, 6.547, 16.908], [6.05, 4.673, 8.586], [6.098, 0.962, 14.637], [5.438, 9.182, 6.415], [8.047, 7.608, 6.135], [8.058, 1.578, 6.781], [3.722, 0.659, 9.307], [3.834, 8.116, 10.089], [2.16, 9.079, 7.548], [0.265, 2.458, 6.587], [9.608, 6.411, 8.37], [4.755, 3.789, 8.139], [7.116, 4.253, 9.776], [9.042, 3.883, 11.541], [0.259, 9.042, 11.305], [3.973, 8.956, 5.739], [2.088, 1.053, 13.737], [6.451, 1.424, 6.659], [4.513, 1.013, 14.988], [3.521, 3.059, 10.599], [10.213, 9.863, 7.217], [8.17, 5.055, 10.779], [7.551, 6.025, 11.923], [1.187, 9.284, 5.14], [5.502, 6.065, 9.238], [2.356, 0.515, 12.257], [9.506, 5.06, 7.471], [9.222, 5.968, 9.874], [10.035, 3.819, 12.829], [5.422, 9.258, 8.058], [1.712, 4.614, 7.197], [3.032, 2.526, 6.465], [6.487, 8.022, 6.008], [5.645, 2.652, 5.947], [4.007, 6.646, 9.487], [9.346, 2.083, 5.921], [3.34, 6.514, 8.038], [2.411, 8.58, 6.012], [6.914, 4.845, 7.206], [7.067, 10.367, 15.329], [8.411, 7.38, 7.744], [0.502, 9.364, 9.729], [0.461, 7.506, 11.797], [2.756, 1.854, 9.837], [0.404, 7.352, 8.141], [8.251, 6.157, 5.422], [1.647, 2.975, 7.219], [6.047, 0.08, 5.855], [5.167, 6.646, 17.326], [5.942, 1.275, 8.192], [3.171, 1.925, 14.616], [10.173, 9.781, 5.596], [5.22, 0.068, 9.037], [8.738, 3.546, 5.437], [5.897, 10.258, 10.5], [0.667, 8.96, 8.161], [2.353, 2.2, 15.974], [1.746, 1.329, 11.025], [3.941, 0.361, 12.111], [3.707, 10.028, 18.435], [2.041, 4.424, 22.457], [9.038, 4.418, 22.463], [0.289, 0.283, 22.166], [0.294, 7.008, 23.559], [3.997, 3.226, 19.947], [5.483, 9.524, 20.324], [7.292, 5.533, 22.179], [7.551, 8.548, 16.192], [7.292, 0.284, 22.172], [5.543, 5.864, 23.99], [0.273, 3.004, 21.975], [3.79, 1.755, 23.558], [3.579, 6.032, 13.362], [2.039, 0.615, 23.976], [1.52, 4.81, 15.568], [5.538, 3.052, 23.943], [1.947, 9.248, 20.389], [2.049, 8.308, 23.922], [3.808, 8.257, 21.97], [0.285, 1.756, 23.558], [8.63, 4.526, 16.68], [3.799, 7.01, 23.558], [8.849, 1.794, 19.51], [9.045, 8.305, 23.936], [2.443, 6.798, 19.871], [2.045, 5.868, 23.982], [2.033, 3.054, 23.925], [5.544, 9.67, 22.454], [0.717, 7.644, 19.98], [9.041, 0.61, 23.983], [3.794, 0.284, 22.164], [5.549, 8.306, 23.933], [5.469, 0.494, 18.718], [2.984, 4.24, 12.092], [5.544, 4.419, 22.466], [9.44, 7.361, 15.959], [9.459, 6.254, 17.742], [2.058, 3.774, 20.22], [2.723, 6.17, 15.226], [5.536, 0.609, 23.981], [9.164, 9.53, 20.196], [3.791, 2.074, 18.365], [7.288, 1.756, 23.565], [1.791, 10.005, 16.523], [9.04, 9.669, 22.456], [6.93, 9.794, 18.079], [9.047, 5.862, 23.987], [3.798, 3.005, 21.977], [0.35, 2.209, 17.69], [3.796, 5.532, 22.173], [2.188, 1.065, 17.678], [5.061, 8.587, 12.588], [5.589, 4.372, 20.291], [6.583, 2.475, 17.979], [9.032, 3.053, 23.941], [7.286, 3.003, 21.98], [2.042, 9.674, 22.45], [0.231, 4.768, 18.266], [0.29, 5.53, 22.173], [3.714, 8.41, 19.808], [5.195, 7.358, 18.809], [0.145, 3.311, 19.534], [8.92, 4.157, 20.288], [7.685, 7.978, 14.186], [7.676, 7.188, 17.752], [6.776, 3.951, 16.235], [9.353, 6.853, 19.691], [0.288, 8.255, 21.973], [7.296, 7.01, 23.565], [7.177, 3.074, 19.81], [7.298, 8.254, 21.975], [5.717, 5.131, 17.476], [7.281, 8.142, 19.639], [5.577, 1.771, 20.274], [9.719, 0.268, 18.899], [9.755, 5.002, 13.902], [10.019, 9.564, 14.687], [8.796, 0.432, 13.574], [5.769, 7.604, 16.102], [6.184, 5.053, 14.775], [9.606, 7.141, 13.616], [1.66, 9.564, 12.11], [0.468, 8.793, 16.123], [1.436, 7.643, 14.853], [0.954, 0.692, 19.361], [0.541, 7.786, 17.892], [3.589, 3.191, 13.711], [0.001, 3.483, 15.893], [9.516, 9.924, 17.237], [2.957, 7.704, 11.957], [1.085, 4.024, 12.301], [6.132, 6.686, 13.473], [6.847, 2.345, 14.908]]}, "structure_after_r2SCAN": {"cell_angstrom": [10.5, 10.5, 29.0], "elements": "O O O O O O Si Si Si O O O Si O Si Si Si Si O O O O O Si O O O Si O O Si O O O Si O O O Si O O Si O O O O O Si Si O Si O O O O O Si O O Si O Si O Si Si Si O O Si O O O O Hf Hf O Hf Hf O O Hf O O O Hf O O O O O O O Hf O Hf O O O O O Hf Hf O O O Hf Hf Hf O Hf O Hf O O O Hf O Hf O O O O O Hf O O O O O Hf O O Hf O Hf O O O Hf O O Hf Hf O O Ho O Nb O O Ho O O Ho O Nb O O O O Ho O Ho O Ho O", "tags": "1100110000001101000110000111010110110110110000010000101110000101010101111222211212222121212221212122212221121111211212122121111222121111111122121111111111111111111111", "positions_angstrom": [[10.062, 2.214, 13.434], [3.255, 5.767, 10.676], [2.245, 6.961, 5.797], [9.739, 0.756, 5.01], [9.456, 9.661, 11.77], [6.43, 0.283, 12.857], [4.377, 3.445, 6.578], [8.325, 4.834, 6.359], [2.793, 5.748, 6.725], [3.972, 4.904, 5.946], [1.731, 2.239, 8.649], [9.006, 8.667, 5.338], [5.388, 9.909, 11.911], [3.935, 6.242, 16.716], [6.05, 4.673, 8.586], [6.256, 0.792, 14.437], [5.438, 9.182, 6.415], [8.047, 7.608, 6.135], [8.058, 1.578, 6.781], [3.714, 0.604, 9.248], [3.79, 8.109, 10.113], [2.16, 9.079, 7.548], [0.265, 2.458, 6.587], [9.608, 6.411, 8.37], [4.755, 3.789, 8.139], [7.109, 4.219, 9.764], [9.149, 3.707, 11.312], [0.301, 9.012, 11.24], [3.973, 8.956, 5.739], [2.257, 1.032, 13.685], [6.451, 1.424, 6.659], [4.71, 1.012, 14.879], [3.645, 2.975, 10.522], [10.213, 9.863, 7.217], [8.244, 4.937, 10.711], [7.745, 5.896, 11.928], [1.187, 9.284, 5.14], [5.503, 6.062, 9.251], [2.418, 0.445, 12.207], [9.506, 5.06, 7.471], [9.249, 5.939, 9.864], [10.172, 3.614, 12.582], [5.422, 9.258, 8.058], [1.712, 4.614, 7.197], [3.032, 2.526, 6.465], [6.487, 8.022, 6.008], [5.645, 2.652, 5.947], [4.001, 6.66, 9.482], [9.346, 2.083, 5.921], [3.34, 6.514, 8.038], [2.411, 8.58, 6.012], [6.914, 4.845, 7.206], [7.119, 10.171, 15.184], [8.411, 7.38, 7.744], [0.563, 9.411, 9.697], [0.534, 7.456, 11.654], [2.787, 1.812, 9.793], [0.404, 7.352, 8.141], [8.251, 6.157, 5.422], [1.647, 2.975, 7.219], [6.047, 0.08, 5.855], [5.533, 6.34, 17.017], [5.942, 1.275, 8.192], [3.371, 1.915, 14.498], [10.173, 9.781, 5.596], [5.222, 0.056, 9.006], [8.738, 3.546, 5.437], [5.934, 10.165, 10.414], [0.667, 8.96, 8.161], [2.576, 2.216, 15.868], [1.81, 1.297, 11.004], [3.984, 0.199, 12.032], [4.135, 9.837, 17.94], [2.461, 4.252, 21.964], [9.458, 4.246, 21.97], [0.709, 0.111, 21.672], [0.714, 6.836, 23.066], [4.418, 3.086, 19.461], [5.886, 9.35, 19.858], [7.712, 5.361, 21.685], [7.862, 8.367, 15.886], [7.712, 0.112, 21.679], [5.964, 5.692, 23.496], [0.694, 2.832, 21.481], [4.21, 1.583, 23.065], [3.803, 5.916, 13.232], [2.459, 0.443, 23.482], [1.576, 4.871, 15.21], [5.958, 2.88, 23.45], [2.348, 9.147, 19.827], [2.469, 8.136, 23.428], [4.228, 8.085, 21.477], [0.705, 1.584, 23.064], [8.953, 4.308, 16.294], [4.219, 6.838, 23.065], [9.087, 1.432, 19.209], [9.465, 8.133, 23.442], [2.81, 6.667, 19.432], [2.465, 5.696, 23.488], [2.453, 2.882, 23.431], [5.964, 9.497, 21.961], [1.092, 7.532, 19.467], [9.461, 0.438, 23.49], [4.214, 0.112, 21.67], [5.969, 8.134, 23.44], [5.893, 0.32, 18.273], [3.107, 4.182, 11.97], [5.964, 4.247, 21.973], [9.798, 7.191, 15.453], [9.905, 6.01, 17.255], [2.478, 3.637, 19.736], [2.944, 6.097, 15.056], [5.956, 0.437, 23.488], [9.685, 9.308, 19.728], [4.238, 1.867, 17.944], [7.708, 1.584, 23.072], [1.993, 9.883, 16.284], [9.46, 9.497, 21.963], [7.283, 9.493, 17.698], [9.467, 5.69, 23.494], [4.218, 2.833, 21.484], [0.389, 1.758, 17.239], [4.216, 5.36, 21.68], [2.581, 0.845, 17.431], [5.098, 8.434, 12.503], [6.019, 4.203, 19.828], [6.992, 2.19, 17.518], [9.452, 2.881, 23.448], [7.706, 2.83, 21.487], [2.462, 9.502, 21.957], [0.599, 4.372, 17.716], [0.711, 5.358, 21.679], [4.126, 8.228, 19.338], [5.65, 7.107, 18.465], [0.58, 3.026, 19.136], [9.349, 3.904, 19.795], [7.838, 7.907, 13.893], [8.098, 6.918, 17.322], [7.133, 3.712, 15.841], [9.802, 6.601, 19.197], [0.708, 8.083, 21.48], [7.717, 6.838, 23.072], [7.58, 2.888, 19.339], [7.718, 8.082, 21.482], [6.079, 4.822, 17.157], [7.731, 7.934, 19.194], [5.988, 1.605, 19.829], [10.152, 0.154, 18.448], [9.855, 4.759, 13.661], [10.202, 9.613, 14.438], [8.855, 0.379, 13.368], [6.075, 7.295, 15.765], [6.451, 4.808, 14.436], [9.532, 6.806, 13.175], [1.652, 9.531, 12.1], [0.727, 8.673, 15.654], [1.948, 7.719, 14.447], [1.391, 0.887, 19.122], [0.962, 7.502, 17.357], [3.767, 3.174, 13.599], [0.317, 3.256, 15.604], [9.774, 9.593, 16.953], [2.957, 7.637, 12.003], [1.213, 3.896, 12.078], [6.2, 6.604, 13.41], [7.2, 2.082, 14.532]]}, "notes_on_the_results": {"known_limit": "Where our DFT code holds a lanthanide's 4f shell in the core, it uses pslibrary's PAW files with an added f projector. That projector was set by agreement with VASP, so a repeat in VASP isn't wholly independent. "}, "run_times": ["melt and quench of 2 cells with the learned potential PET-MAD, 64 runs (166 atoms): 2,017 to 4,886 s each on 4 vCPUs (AMD EPYC, Intel Xeon).", "r²SCAN relaxation in our DFT code, 128 runs (166 atoms): 128 to 1,450 s each on 16 vCPUs (AMD EPYC, Intel Xeon).", "HSE06 single point in our DFT code, 4 runs (166 atoms): 413 to 630 s each on 16 vCPUs (AMD EPYC)."]}